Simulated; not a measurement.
{"formula": "Y2Ir2Ge", "space_group": "C2/c", "property": "Mössbauer parameters", "of": {"nucleus": "193Ir"}, "method": {"name": "r²SCAN", "program": "dft", "known_error": "These runs use's own PAW data, which differ from the ground state's."}, "notes": ["Spin–orbit coupling is left out, which can move the gradients at and beside Ir. In our tests it moved some heavy elements' by next to nothing, and Bi's in Bi₂Se₃ by over half.", "Where the asymmetry is near 1, the signs and Vzz's axis say little."], "structure": {"cell": {"a": 9.822, "b": 5.449, "c": 7.704, "beta": 102.9}, "sites": [["Y", "8f", 0.1477, 0.1444, 0.1492], ["Ir", "8f", 0.1336, 0.3651, 0.5003], ["Ge", "4e", 0, 0.6358, 0.25]], "relaxed_in": "r²SCAN", "starting_structure": "a calculated one from the Alexandria database"}, "values": {"sites": {"Ir": {"isomer_shift_mm_per_s": 1.24, "quadrupole_splitting_mm_per_s": -5.34, "Vzz_1e21_V_per_m2": -30.8, "asymmetry": 0.89, "Vzz_axis": "towards a neighbouring Ir"}}}, "ground_state": {"method": "r²SCAN", "program": "dft", "energy_above_hull_meV_per_atom": 5, "magnetic_order": "none"}, "notes_on_the_results": {"notes": ["The parameters are for atoms at rest. Velocities are for the γ ray of 73 keV. The splitting has the sign of eQVzz, for the ground level's tabulated quadrupole moment Q of +751 mb (Stone, IAEA, INDC(NDS)-0833, 2021).", "By Löwdin's projections in the DFT code, Ir's d orbitals hold 8.13 electrons, and dxy + dx²−y² − (dxz + dyz)/2 − dz² is +0.16, with z along the axis of Vzz. These counts move charge from anions to cations, so they compare only between sites with like neighbours, and to about 0.03 electron. A positive imbalance makes Vzz more positive, but uneven p orbitals, which aren't counted, often outweigh it.", "The isomer shift is against Ir metal, from the density at the nucleus by a straight line that is fitted to the measured shifts of 7 sites. So few sites make the known error itself unsure, and five of them are complex ions, which we calculated in salts of our own choice."]}, "run_times": {"this_property": ["r²SCAN single point with electric field gradients (10 atoms, 1,920 k-points): 51 s on 16 vCPUs (Intel Xeon).", "r²SCAN single point with electric field gradients on a coarser k-mesh as a check (10 atoms, 1,008 k-points): 2.4 min on 4 vCPUs (Intel Xeon).", "r²SCAN single point (10 atoms, 480 k-points): 16 s on 16 vCPUs (AMD EPYC).", "Together these used 27 vCPU-minutes."]}}